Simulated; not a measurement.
{"material": "amorphous Si₈₈Zr₁₂ oxynitride with 72% N", "family": "silicate glasses and oxynitrides", "design": {"base": "Si", "second": "Zr", "second_percent": 12, "third": null, "third_percent": 0, "fourth": null, "fourth_percent": 0, "nitrogen": 72}, "nominal_atomic_percent": {"N": 42.86, "O": 16.67, "Si": 35.62, "Zr": 4.86}, "method": "One cell of this glass, which learned potentials quenched from the melt and DFT then relaxed. One cell's values scatter about the glass's. Springs kept the hot anions from pairing. So fast a quench leaves more disorder than a real glass has, and the composition may really crystallise or unmix. VASP then calculated the cells in r²SCAN+rVV10 at one k-point, without spin. A cell counts as relaxed if no force is over 0.15 eV/Å. A learned potential proposes how the ions follow a strain or a field, and directions in which it slides are pinned. That can leave one cell's modulus a fifth too high. The moduli are Voigt's averages, an upper bound. Neighbours are counted within 1.32 times the cation's usual distance to its three nearest anions, and their means are over the cations. The mean bond length averages each kind of bond's median. The formation energy is from the elements' crystals and molecules, whose runs had their own cutoff and k-meshes, with no correction. The electrons' responses are plain r²SCAN's. The spectrum is of independent electrons on a finer mesh, with the empty bands raised by HSE06's shift. Tauc's line is fitted where α is 30,000 to 200,000 per cm, and no gap is given where it ends well below the cells' lowest transitions. The index is at 633 nm, from ε∞ in a finite field, with that spectrum's dispersion.", "check_against_measurements": {"summary": "Against measurements on dense films and bulk glasses of oxides and oxynitrides, this method's mean error, and its root-mean-square error in a change, were: density 1% low and 5% (45 cases); Young's modulus 18% low and 21% (29 cases); index 1% high and 3% (34 cases); dielectric constant κ 3% low and 37% (76 cases); Tauc gap 13% low and 23% (31 cases, and 1 with no value). Over amorphous materials of all sorts, they were 1% high and 2% for 50 bond lengths, and 1% high and 13% for 53 coordination numbers. No formation energy or thermal conductivity was compared.", "properties": {"density": {"bar": "met", "least_change_taken_as_resolved": "12%"}, "Young's modulus": {"bar": "missed, with an error in a change of 21% (23% among films), against a bar of 11% and 64% for predicting no change", "least_change_taken_as_resolved": "26%"}, "refractive index": {"bar": "missed, with an error in a change of 4.1% among films, against a bar of 3.5% and 19% for predicting no change", "least_change_taken_as_resolved": "7%"}, "dielectric constant κ": {"bar": "missed, with an error in a change of 37% (45% among films), against a bar of 15% and 90% for predicting no change", "least_change_taken_as_resolved": "45%"}, "Tauc gap": {"bar": "missed, with an error in a change of 23%, against a bar of 9% and 39% for predicting no change", "least_change_taken_as_resolved": "26%"}, "mean bond length": {"bar": "missed, with an error in a change of 2.7% among films, against a bar of 2% and 22% for predicting no change", "least_change_taken_as_resolved": "4%"}, "mean coordination number": {"bar": "missed, with an error in a change of 13% (15% among films), against a bar of 10% and 69% for predicting no change", "least_change_taken_as_resolved": "17%"}}}, "atoms_in_the_cell": {"N": 44, "O": 16, "Si": 36, "Zr": 5}, "density_g_per_cm3": 3.378, "youngs_modulus_gpa": 218.847, "mean_coordination": 4.244, "mean_bond_length_angstrom": 1.791, "formation_energy_ev_per_atom": -1.601, "bulk_modulus_gpa": 156.92, "shear_modulus_gpa": 86.326, "failures": [], "structure_from_the_learned_potential": {"cubic_cell_side_angstrom": 10.485, "positions_angstrom": {"N": [[7.934, 9.309, 6.616], [2.549, 6.32, 3.405], [6.995, 3.802, 1.402], [4.499, 8.389, 3.742], [8.508, 6.483, 7.486], [3.099, 8.087, 1.054], [5.516, 4.046, 4.09], [6.328, 3.522, 9.161], [3.609, 5.117, 5.444], [8.417, 7.553, 1.78], [4.556, 8.637, 9.083], [8.766, 1.68, 7.217], [2.35, 6.615, 9.06], [1.949, 2.245, 1.602], [0.655, 4.164, 3.347], [7.292, 9.738, 3.659], [5.92, 8.639, 1.21], [8.427, 2.386, 10.118], [3.718, 1.824, 5.095], [0.06, 8.117, 7.304], [0.648, 6.714, 1.855], [10.403, 3.556, 8.366], [0.829, 5.647, 5.833], [4.456, 2.901, 1.822], [3.434, 3.042, 9.746], [7.005, 0.54, 8.662], [2.775, 0.458, 10.174], [5.008, 3.104, 6.77], [2.212, 9.314, 8.336], [4.373, 9.221, 6.186], [6.572, 6.776, 5.358], [6.329, 0.727, 5.829], [0.805, 10.32, 1.522], [0.987, 1.204, 3.869], [7.078, 6.188, 10.326], [6.267, 1.593, 2.845], [4.311, 0.783, 7.937], [5.509, 1.085, 0.048], [7.514, 4.16, 6.489], [3.859, 0.075, 2.062], [9.714, 2.171, 1.819], [10.37, 0.76, 9.597], [1.952, 10.15, 5.772], [1.961, 8.954, 3.503]], "O": [[1.49, 2.662, 5.979], [8.121, 8.344, 9.061], [1.716, 1.516, 8.006], [8.937, 5.696, 4.725], [9.719, 6.503, 9.891], [8.144, 1.979, 4.586], [2.165, 4.376, 7.763], [9.831, 3.446, 5.463], [5.959, 6.208, 2.318], [4.747, 5.184, 0.161], [2.338, 4.739, 1.158], [2.379, 7.697, 5.815], [5.439, 5.507, 7.822], [9.802, 9.339, 3.47], [8.619, 10.182, 1.186], [9.378, 4.822, 1.217]], "Si": [[1.492, 0.347, 9.075], [0.729, 10.091, 3.243], [1.438, 8.874, 6.795], [8.661, 3.336, 1.094], [0.671, 2.502, 2.742], [9.909, 0.685, 0.818], [9.518, 2.145, 8.773], [1.299, 3.013, 7.542], [9.631, 6.446, 1.136], [7.827, 5.786, 5.954], [4.313, 3.578, 5.247], [2.292, 6.093, 5.16], [6.825, 1.921, 9.65], [2.348, 0.599, 1.314], [6.155, 4.075, 7.533], [10.317, 4.787, 4.79], [3.032, 8.03, 9.742], [5.017, 1.275, 1.745], [6.261, 4.645, 0.042], [2.039, 1.326, 5.236], [8.474, 9.19, 2.538], [8.481, 2.816, 5.96], [4.009, 1.476, 9.501], [8.211, 6.681, 9.19], [7.585, 0.413, 7.088], [3.181, 8.999, 4.855], [3.095, 3.314, 0.918], [5.9, 3.289, 2.654], [2.001, 7.682, 2.366], [3.942, 9.605, 7.774], [8.899, 8.233, 7.417], [6.79, 7.147, 1.339], [4.408, 8.897, 2.041], [4.82, 1.433, 6.411], [7.03, 0.876, 4.151], [1.52, 5.308, 2.423]], "Zr": [[5.043, 6.11, 4.084], [6.328, 9.402, 9.793], [3.78, 5.014, 8.875], [6.261, 8.819, 5.268], [0.617, 5.836, 8.019]]}}, "structure_relaxed_by_dft": {"cubic_cell_side_angstrom": 10.477, "positions_angstrom": {"N": [[7.943, 9.295, 6.595], [2.537, 6.322, 3.407], [6.995, 3.792, 1.394], [4.492, 8.382, 3.742], [8.505, 6.471, 7.474], [3.09, 8.087, 1.055], [5.527, 4.054, 4.092], [6.33, 3.518, 9.157], [3.604, 5.102, 5.43], [8.408, 7.553, 1.776], [4.56, 8.625, 9.081], [8.758, 1.674, 7.216], [2.338, 6.614, 9.057], [1.955, 2.247, 1.618], [0.652, 4.168, 3.344], [7.277, 9.73, 3.645], [5.901, 8.634, 1.209], [8.427, 2.372, 10.111], [3.724, 1.817, 5.088], [0.067, 8.1, 7.301], [0.645, 6.719, 1.843], [10.397, 3.551, 8.361], [0.815, 5.651, 5.831], [4.453, 2.907, 1.824], [3.422, 3.045, 9.737], [6.978, 0.534, 8.645], [2.767, 0.469, 10.168], [5.017, 3.093, 6.76], [2.21, 9.307, 8.333], [4.367, 9.211, 6.186], [6.559, 6.775, 5.353], [6.326, 0.709, 5.822], [0.803, 10.315, 1.53], [0.97, 1.208, 3.882], [7.074, 6.186, 10.315], [6.258, 1.601, 2.851], [4.304, 0.786, 7.929], [5.506, 1.081, 0.049], [7.507, 4.156, 6.483], [3.857, 0.08, 2.062], [9.711, 2.17, 1.813], [10.363, 0.751, 9.594], [1.959, 10.138, 5.769], [1.961, 8.954, 3.508]], "O": [[1.522, 2.68, 5.969], [8.124, 8.343, 9.043], [1.702, 1.507, 7.984], [8.915, 5.68, 4.704], [9.716, 6.5, 9.88], [8.145, 1.968, 4.587], [2.168, 4.386, 7.756], [9.833, 3.443, 5.47], [5.964, 6.199, 2.319], [4.741, 5.186, 0.161], [2.335, 4.746, 1.155], [2.383, 7.685, 5.814], [5.431, 5.51, 7.813], [9.79, 9.329, 3.473], [8.607, 10.176, 1.184], [9.377, 4.816, 1.21]], "Si": [[1.492, 0.346, 9.066], [0.723, 10.084, 3.255], [1.439, 8.864, 6.788], [8.656, 3.329, 1.09], [0.67, 2.502, 2.743], [9.9, 0.685, 0.821], [9.516, 2.137, 8.765], [1.303, 3.018, 7.533], [9.62, 6.442, 1.134], [7.813, 5.779, 5.939], [4.318, 3.568, 5.241], [2.28, 6.074, 5.159], [6.825, 1.916, 9.641], [2.345, 0.6, 1.32], [6.15, 4.073, 7.529], [10.304, 4.785, 4.786], [3.035, 8.02, 9.745], [5.016, 1.279, 1.748], [6.258, 4.644, 0.044], [2.043, 1.323, 5.232], [8.46, 9.181, 2.538], [8.478, 2.812, 5.959], [4.001, 1.479, 9.49], [8.204, 6.674, 9.177], [7.583, 0.403, 7.077], [3.182, 8.98, 4.852], [3.09, 3.32, 0.919], [5.899, 3.299, 2.653], [1.989, 7.688, 2.364], [3.942, 9.597, 7.776], [8.899, 8.223, 7.405], [6.781, 7.146, 1.334], [4.398, 8.893, 2.043], [4.821, 1.424, 6.406], [7.027, 0.873, 4.144], [1.513, 5.313, 2.418]], "Zr": [[5.024, 6.108, 4.075], [6.338, 9.397, 9.793], [3.771, 5.019, 8.871], [6.25, 8.81, 5.263], [0.612, 5.84, 8.023]]}}, "run_times": ["melt and quench on the learned potential PET-MAD-S 1.6 (with VASP's single points, to correct its pressure), 6 runs (99 to 101 atoms): 5,635 to 5,895 s each on 4 vCPUs (AMD EPYC).", "r²SCAN+rVV10 relaxation in VASP, 6 runs (99 to 101 atoms): 230 to 672 s each on 16 vCPUs (AMD EPYC, Intel Xeon).", "r²SCAN response to a field in VASP, 4 runs (99 to 101 atoms): 938 to 2,316 s each on 16 vCPUs (AMD EPYC, Intel Xeon).", "r²SCAN+rVV10 force constants in VASP, 4 runs (99 to 101 atoms): 385 to 615 s each on 16 vCPUs (AMD EPYC, Intel Xeon).", "r²SCAN+rVV10 elastic constants in VASP, 6 runs (99 to 101 atoms): 625 to 1,372 s each on 16 vCPUs (AMD EPYC, Intel Xeon).", "HSE06 levels in VASP, 4 runs (99 to 101 atoms): 150 to 172 s each on 16 vCPUs (AMD EPYC).", "r²SCAN optical spectrum in VASP, 4 runs (99 to 101 atoms): 312 to 1,269 s each on 16 vCPUs (AMD EPYC, Intel Xeon)."]}